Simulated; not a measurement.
{"formula": "CaAuSn2", "space_group": "Cmcm", "property": "Mössbauer parameters", "of": {"nucleus": "197Au"}, "method": {"name": "r²SCAN", "program": "dft", "known_error": "Those of linear gold(I) were 11 to 38% too small, and those of square-planar gold(III) up to 1.9 mm/s off, most of all where the measured one is near zero."}, "notes": ["Spin–orbit coupling is left out, which can move the gradients at and beside Au and Sn. In our tests it moved some heavy elements' by next to nothing, and Bi's in Bi₂Se₃ by over half.", "Where the asymmetry is near 1, the signs and Vzz's axis say little.", "The line was fitted to shifts from −1.47 to +2.45 mm/s, so one outside that range may be further off.", "The remaining notes are on the crystal's structure and ground state.", "r²SCAN puts grey tin, the reference for Sn, about 0.1 eV per atom too far below white tin, the metal (against the real difference in Mehl et al., arXiv:2010.07168). So a metal's formation energy can be about 0.1 eV too high for each Sn atom, as our fit to measured intermetallics also finds, with a wide scatter. That changes its energy above the hull only where elemental Sn is a competing phase."], "structure": {"cell": {"a": 4.509, "b": 11.703, "c": 7.514}, "sites": [["Ca", "4c", 0, 0.0817, 0.25], ["Au", "4c", 0, 0.8132, 0.25], ["Sn", "8f", 0, 0.3677, 0.0404]], "relaxed_in": "r²SCAN", "starting_structure": "a calculated one from the Alexandria database"}, "values": {"sites": {"Au": {"isomer_shift_mm_per_s": null, "quadrupole_splitting_mm_per_s": 0.85, "Vzz_1e21_V_per_m2": 6.93, "asymmetry": 0.99}}}, "ground_state": {"method": "r²SCAN", "program": "dft", "energy_above_hull_meV_per_atom": 111, "magnetic_order": "none"}, "notes_on_the_results": {"notes": ["The parameters are for atoms at rest. Velocities are for the γ ray of 77.3 keV. The splitting has the sign of eQVzz, for the ground level's tabulated quadrupole moment Q of +547 mb (Stone, IAEA, INDC(NDS)-0833, 2021).", "At Au the isomer shift comes out as +2.48 mm/s.", "At Au the asymmetry is so near 1 that the quadrupole splitting and Vzz have no sign.", "By Löwdin's projections in the DFT code, Au's d orbitals hold 9.61 electrons, and dxy + dx²−y² − (dxz + dyz)/2 − dz² is −0.06, with z along the axis of Vzz. These counts move charge from anions to cations, so they compare only between sites with like neighbours, and to about 0.03 electron. A positive imbalance makes Vzz more positive, but uneven p orbitals, which aren't counted, often outweigh it.", "The isomer shift is against a source in Pt, from the density at the nucleus by a straight line that is fitted to the measured shifts of 12 sites. It misses those by nearly a fifth of their range, so the shift isn't given as a value."]}, "run_times": {"this_property": ["r²SCAN single point with electric field gradients (8 atoms, 2,160 k-points): 4.0 min on 4 vCPUs (Intel Xeon).", "r²SCAN single point with electric field gradients on a coarser k-mesh as a check (8 atoms, 960 k-points): 2.2 min on 4 vCPUs (Intel Xeon).", "r²SCAN single point (8 atoms, 540 k-points): 29 s on 4 vCPUs (AMD EPYC).", "Together these used 27 vCPU-minutes."]}}